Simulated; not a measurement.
{"material": "amorphous SiO₂/largely crystalline HfO₂ with an oxide layer of 50% B and 50% La", "family": "dipole layers between amorphous silica and largely crystalline hafnia", "design": {"dopant": "B", "codopant": "La", "share": 50}, "added_cations_1e14_per_cm2": {"B": 3.63, "La": 3.63}, "method": "Learned potentials made this structure. NEP89 quenched the two films, and PET-MAD relaxed them, and then, with every mass set to 25 u, melted the middle of the stack at 5000 K, held it at 3200 K for 4.5 ps, cooled it to 1400 K in 9 ps and then to 100 K, and relaxed it. r²SCAN at 500 eV (PAW, Γ point, dipole correction) then relaxed it for up to 12 steps, towards 0.12 eV/Å. Atoms tagged 0 stayed where the potentials put them, and those tagged 2 moved as one body. The undoped stacks' and crystalline oxides' values were calculated beforehand in the DFT code, with the same PAW files. A threshold shift is the vacuum step of a blank, which is the same stack with a layer of HfO₂, less this stack's.", "check_against_measurements": "This method missed its check: for six elements, differences between mean shifts were 0.32 V off, where 0.25 was allowed and predicting no change gives 0.44. That supports a large change's direction, and not its size. The other quantities are unchecked.", "limits": "There is no silicon channel, gate metal or fixed charge, and the layer was put at the interface by hand. The potentials have no explicit long-range electrostatics. PET-MAD's energies favour large dipoles more than r²SCAN's do, so it probably exaggerates differences between layers. The slab's free faces can set its gap. The melt's height is fixed by an assumed volume for each oxide, which the added thickness mostly repeats.", "note": "This is one small glass. Its step scatters from glass to glass by 0.6 to 1.2 V, depending on the layer, so only the mean of many is a prediction. A state's shares are as the DFT code divides it among the atoms, and another division would give other shares.", "zero_of_the_shifts": "The blank only adds HfO₂ to HfO₂, which should shift nothing, yet its vacuum step lies 0.26 ± 0.05 V from that of the stack with no layer, for an unknown cause. So the zero of these shifts is unsure by about that much, and those from the blank were mostly more negative than the measured ones.", "threshold_shift_of_all_cells_V": {"mean": -0.439, "standard_error": 0.071, "cells": 127, "mean_from_the_stack_with_no_layer": -0.179}, "r2SCAN": {"vacuum_step_hafnia_less_silica_eV": -1.835, "slab_gap_eV": 3.876, "highest_filled_state_shares": {"Si": 0.01, "O": 0.94, "Hf": 0.01, "B": 0.02, "La": 0.01}, "lowest_empty_state_shares": {"Si": 0.0, "O": 0.41, "Hf": 0.59, "B": 0.0, "La": 0.0}, "threshold_shift_V": -0.097, "largest_force_left_eV_per_angstrom": 0.065, "dopants": {"B": {"effective_coordination_number": 2.96, "oxygen_bond_angstrom": 1.374, "share_of_its_oxygens_on_Si": 0.55, "share_of_its_oxygens_on_Hf": 0.18}, "La": {"effective_coordination_number": 5.07, "oxygen_bond_angstrom": 2.419, "share_of_its_oxygens_on_Si": 0.59, "share_of_its_oxygens_on_Hf": 0.41}}, "Si_O_Si_bridges": 38, "oxygens_on_one_Si": 20, "O_O_bonds": 0}, "structure_from_the_learned_potentials": {"cell_angstrom": [10.5, 10.5, 29.0], "elements": "Si O O O O Si Si O O O Si O Si O O Si Si O Si Si O O O O O O O Si O O Si O O O O O O O Si O Si Si O O Si O Si O O O O Si O O O O Si O O O Si O O Si O O Si O O Si Si Si O Hf Hf O O O O O O O O Hf O Hf O O O O O Hf O Hf O Hf O O O O O Hf Hf O O Hf Hf O O O O O Hf Hf O O O O Hf Hf O O O O Hf Hf O O O O Hf Hf O O Hf Hf O Hf Hf O O O Hf O O B B O B La O O La La O O B La O O O O O O", "tags": "00000101101101110010101010110010110000110110010101101101111000011010010022122212111111222121212112212111221211122211112212211211122222211221221111111111111111111111", "positions_angstrom": [[2.89, 8.423, 5.774], [7.888, 6.806, 6.122], [8.286, 2.009, 7.1], [9.665, 8.575, 5.626], [4.387, 8.602, 5.199], [7.759, 9.637, 16.381], [6.776, 9.222, 8.656], [4.13, 3.446, 9.828], [0.877, 8.797, 14.119], [8.072, 8.752, 7.792], [6.435, 6.858, 16.72], [9.747, 9.0, 11.057], [1.938, 3.24, 6.841], [7.68, 10.292, 9.604], [7.888, 4.956, 11.001], [9.037, 5.152, 9.89], [1.843, 8.073, 8.315], [3.144, 2.26, 6.362], [9.509, 7.491, 11.664], [1.388, 6.0, 6.316], [5.875, 1.711, 10.482], [4.971, 0.527, 5.609], [1.448, 9.472, 16.549], [1.742, 9.541, 5.417], [4.39, 1.201, 12.262], [8.966, 5.626, 8.31], [9.87, 6.468, 10.463], [9.115, 2.775, 14.828], [0.643, 9.047, 7.774], [0.4, 2.81, 6.537], [10.439, 2.2, 10.004], [2.182, 4.626, 6.078], [4.714, 10.066, 10.533], [9.44, 4.424, 14.929], [7.006, 9.18, 5.364], [5.868, 2.868, 6.053], [1.496, 6.551, 7.847], [10.315, 5.756, 6.018], [2.642, 6.81, 10.884], [6.249, 8.155, 9.74], [8.16, 8.385, 6.197], [8.719, 10.292, 10.876], [9.615, 1.166, 10.988], [10.125, 0.452, 6.146], [8.85, 5.644, 6.687], [3.399, 3.714, 18.046], [0.329, 9.528, 6.236], [1.976, 7.944, 9.9], [4.987, 1.571, 8.113], [9.811, 3.678, 9.816], [10.016, 6.645, 12.99], [9.874, 1.693, 7.118], [1.489, 2.584, 10.657], [5.824, 8.591, 12.378], [2.157, 7.042, 5.339], [4.197, 7.247, 10.819], [5.149, 8.536, 10.883], [3.453, 0.32, 14.616], [6.797, 10.063, 15.207], [5.635, 9.435, 7.529], [4.702, 1.822, 6.52], [6.578, 3.609, 8.415], [3.113, 8.473, 7.391], [0.264, 8.892, 15.597], [0.147, 7.235, 15.877], [1.97, 3.516, 8.426], [2.528, 3.72, 9.904], [10.328, 1.296, 8.603], [8.047, 4.34, 6.223], [5.449, 2.654, 9.24], [7.188, 3.207, 6.945], [5.518, 9.542, 5.915], [3.506, 2.202, 21.974], [0.006, 0.732, 23.367], [2.033, 7.719, 17.922], [7.002, 2.202, 21.978], [5.251, 4.69, 23.743], [5.257, 7.131, 23.794], [5.374, 8.804, 20.158], [5.258, 9.939, 23.74], [8.848, 2.162, 16.31], [2.08, 4.811, 14.196], [8.67, 8.704, 20.174], [1.61, 2.503, 18.122], [10.316, 3.6, 18.058], [10.409, 4.798, 19.733], [0.003, 4.73, 21.786], [0.0, 7.453, 21.981], [0.011, 9.981, 21.782], [4.953, 7.29, 16.284], [1.758, 9.936, 23.738], [3.777, 9.955, 19.677], [3.503, 4.731, 21.788], [3.279, 5.0, 19.595], [0.004, 2.205, 21.98], [7.105, 4.681, 19.549], [3.564, 6.779, 18.979], [3.504, 7.451, 21.984], [8.752, 4.69, 23.742], [7.936, 7.643, 12.229], [7.008, 7.449, 21.975], [1.249, 6.738, 14.061], [10.377, 9.76, 19.619], [0.127, 8.279, 18.381], [1.758, 1.878, 23.79], [3.507, 0.732, 23.365], [8.827, 1.983, 18.314], [8.75, 7.134, 23.801], [6.476, 5.844, 18.0], [3.088, 1.19, 18.725], [1.301, 5.841, 18.763], [3.51, 9.976, 21.783], [7.004, 5.983, 23.37], [8.752, 3.32, 22.269], [0.253, 1.016, 18.579], [2.182, 7.047, 12.38], [3.558, 9.205, 17.854], [7.669, 2.857, 14.0], [7.003, 0.734, 23.369], [8.754, 8.57, 22.266], [1.869, 9.078, 20.067], [1.752, 4.686, 23.742], [8.758, 9.942, 23.734], [1.915, 1.882, 16.291], [7.115, 9.922, 19.66], [1.753, 8.567, 22.266], [5.474, 0.802, 19.577], [6.972, 3.054, 18.313], [7.307, 8.202, 17.136], [5.252, 1.883, 23.796], [5.253, 3.322, 22.268], [5.257, 8.568, 22.267], [1.748, 7.128, 23.796], [7.004, 9.979, 21.785], [10.499, 5.982, 23.372], [4.994, 2.35, 18.381], [1.697, 3.579, 20.118], [1.755, 3.32, 22.266], [3.501, 5.981, 23.374], [10.331, 2.083, 14.041], [8.752, 1.882, 23.796], [7.005, 4.727, 21.787], [3.116, 0.26, 16.494], [4.881, 1.432, 16.665], [5.15, 3.94, 20.016], [3.413, 4.525, 14.408], [7.177, 8.788, 12.322], [8.8, 5.822, 19.207], [3.947, 6.581, 15.697], [2.031, 1.939, 13.655], [7.306, 6.17, 15.523], [8.748, 3.445, 20.134], [5.68, 1.35, 14.274], [9.256, 5.759, 16.809], [2.384, 5.236, 10.475], [2.649, 6.933, 15.955], [4.965, 0.833, 11.129], [7.774, 5.148, 13.323], [4.28, 5.545, 14.857], [7.698, 10.058, 12.171], [3.936, 3.302, 14.171], [8.626, 0.733, 19.927], [9.307, 9.521, 15.868], [7.729, 0.1, 17.727]]}, "structure_after_r2SCAN": {"cell_angstrom": [10.5, 10.5, 29.0], "elements": "Si O O O O Si Si O O O Si O Si O O Si Si O Si Si O O O O O O O Si O O Si O O O O O O O Si O Si Si O O Si O Si O O O O Si O O O O Si O O O Si O O Si O O Si O O Si Si Si O Hf Hf O O O O O O O O Hf O Hf O O O O O Hf O Hf O Hf O O O O O Hf Hf O O Hf Hf O O O O O Hf Hf O O O O Hf Hf O O O O Hf Hf O O O O Hf Hf O O Hf Hf O Hf Hf O O O Hf O O B B O B La O O La La O O B La O O O O O O", "tags": "00000101101101110010101010110010110000110110010101101101111000011010010022122212111111222121212112212111221211122211112212211211122222211221221111111111111111111111", "positions_angstrom": [[2.89, 8.423, 5.774], [7.888, 6.806, 6.122], [8.286, 2.009, 7.1], [9.665, 8.575, 5.626], [4.387, 8.602, 5.199], [7.591, 9.801, 16.201], [6.776, 9.222, 8.656], [4.136, 3.48, 9.802], [0.668, 8.882, 13.919], [8.072, 8.752, 7.792], [6.278, 7.053, 16.549], [9.711, 9.03, 11.01], [1.938, 3.24, 6.841], [7.65, 10.321, 9.586], [7.826, 4.996, 10.913], [9.031, 5.168, 9.871], [1.843, 8.073, 8.315], [3.144, 2.26, 6.362], [9.44, 7.527, 11.614], [1.388, 6.0, 6.316], [5.826, 1.695, 10.471], [4.971, 0.527, 5.609], [1.289, 9.65, 16.318], [1.742, 9.541, 5.417], [4.124, 1.247, 12.056], [8.966, 5.626, 8.31], [9.844, 6.491, 10.438], [8.955, 2.88, 14.62], [0.643, 9.047, 7.774], [0.4, 2.81, 6.537], [10.425, 2.219, 9.99], [2.182, 4.626, 6.078], [4.636, 10.057, 10.434], [9.222, 4.532, 14.751], [7.006, 9.18, 5.364], [5.868, 2.868, 6.053], [1.496, 6.551, 7.847], [10.315, 5.756, 6.018], [2.644, 6.822, 10.876], [6.243, 8.158, 9.736], [8.16, 8.385, 6.197], [8.696, 10.329, 10.852], [9.596, 1.196, 10.971], [10.125, 0.452, 6.146], [8.85, 5.644, 6.687], [3.267, 3.894, 17.821], [0.329, 9.528, 6.236], [1.994, 7.961, 9.895], [4.987, 1.571, 8.113], [9.804, 3.698, 9.812], [9.9, 6.673, 12.939], [9.874, 1.693, 7.118], [1.475, 2.608, 10.651], [5.774, 8.709, 12.339], [2.157, 7.042, 5.339], [4.209, 7.229, 10.836], [5.115, 8.557, 10.845], [3.298, 0.398, 14.433], [6.627, 10.195, 15.021], [5.635, 9.435, 7.529], [4.702, 1.822, 6.52], [6.578, 3.609, 8.415], [3.113, 8.473, 7.391], [0.098, 9.026, 15.406], [0.07, 7.387, 15.803], [1.97, 3.516, 8.426], [2.532, 3.736, 9.896], [10.328, 1.296, 8.603], [8.047, 4.34, 6.223], [5.447, 2.664, 9.231], [7.188, 3.207, 6.945], [5.518, 9.542, 5.915], [3.364, 2.43, 21.761], [-0.136, 0.959, 23.154], [1.855, 7.88, 17.695], [6.86, 2.429, 21.765], [5.109, 4.917, 23.531], [5.115, 7.358, 23.582], [5.232, 8.998, 19.951], [5.116, 10.166, 23.527], [8.728, 2.262, 16.101], [1.92, 4.877, 14.126], [8.529, 8.902, 19.969], [1.472, 2.69, 17.886], [10.166, 3.781, 17.835], [10.268, 4.978, 19.518], [-0.139, 4.957, 21.574], [-0.142, 7.681, 21.768], [-0.131, 10.208, 21.57], [4.795, 7.432, 16.081], [1.616, 10.164, 23.525], [3.627, 10.146, 19.463], [3.361, 4.958, 21.575], [3.142, 5.175, 19.371], [-0.138, 2.432, 21.768], [6.962, 4.855, 19.344], [3.392, 6.958, 18.774], [3.362, 7.678, 21.771], [8.61, 4.917, 23.529], [7.858, 7.709, 12.142], [6.866, 7.677, 21.762], [1.131, 6.808, 13.971], [10.235, 9.974, 19.422], [-0.008, 8.501, 18.197], [1.616, 2.105, 23.577], [3.365, 0.959, 23.152], [8.688, 2.154, 18.097], [8.608, 7.361, 23.589], [6.324, 6.008, 17.797], [2.945, 1.38, 18.518], [1.14, 6.013, 18.516], [3.368, 10.203, 21.57], [6.862, 6.211, 23.158], [8.61, 3.547, 22.056], [0.125, 1.219, 18.385], [2.152, 7.093, 12.353], [3.395, 9.371, 17.658], [7.491, 2.941, 13.824], [6.861, 0.961, 23.156], [8.612, 8.797, 22.053], [1.72, 9.297, 19.889], [1.61, 4.913, 23.53], [8.616, 10.17, 23.522], [1.772, 2.036, 16.076], [6.968, 10.094, 19.434], [1.611, 8.794, 22.053], [5.335, 0.975, 19.329], [6.841, 3.245, 18.09], [7.08, 8.42, 17.017], [5.11, 2.11, 23.584], [5.111, 3.549, 22.056], [5.115, 8.795, 22.055], [1.606, 7.356, 23.583], [6.863, 10.207, 21.573], [10.357, 6.209, 23.159], [4.861, 2.527, 18.146], [1.554, 3.781, 19.904], [1.613, 3.547, 22.054], [3.359, 6.209, 23.161], [10.171, 2.219, 13.816], [8.61, 2.11, 23.583], [6.863, 4.955, 21.574], [2.961, 0.416, 16.299], [4.737, 1.598, 16.444], [5.011, 4.112, 19.81], [3.256, 4.587, 14.289], [7.133, 8.874, 12.28], [8.657, 5.994, 18.994], [3.811, 6.671, 15.534], [1.88, 1.998, 13.415], [7.172, 6.418, 15.344], [8.612, 3.642, 19.93], [5.513, 1.453, 14.072], [9.086, 5.893, 16.61], [2.38, 5.248, 10.473], [2.518, 7.057, 15.757], [4.818, 0.838, 11.012], [7.533, 5.245, 13.181], [4.142, 5.578, 14.772], [7.689, 10.124, 12.155], [3.776, 3.387, 13.954], [8.475, 0.923, 19.714], [9.121, 9.605, 15.675], [7.602, 0.292, 17.519]]}, "run_times": ["melt and quench of 2 cells with the learned potential PET-MAD, 64 runs (164 atoms): 2,577 to 6,967 s each on 4 vCPUs (AMD EPYC, Intel Xeon).", "r²SCAN relaxation, 128 runs (164 atoms): 108 to 1,309 s each on 16 vCPUs (AMD EPYC, Intel Xeon).", "HSE06 single point, 4 runs (164 atoms): 462 to 639 s each on 16 vCPUs (AMD EPYC)."]}